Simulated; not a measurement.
{"film": "amorphous Ga₂O₃", "defect": "two H in an oxygen vacancy", "method": "Plane-wave PAW DFT in VASP 6.6.1, with the potentials In_d, Ga_d_GW, Zn, O and H, at 450 eV, in a periodic amorphous cell of about 72 metal atoms, made self-consistent at the one k-point (¼, ¼, ¼). Each run begins with a rough one in PBEsol, which in a charged cell gives a BRMIX warning, as it starts from neutral atoms. Every run is a single point at a structure that r²SCAN relaxed in our DFT code, in a cell that a learned potential had quenched. A defect's structure is a minimum from a search about one site. It needn't be the lowest there, nor its charge the stable one. The cell has one defect for about 100 O, and a uniform background cancels any charge. Its O are matched to the perfect film's by the least movement, which also names any vacant site, and a distance from the defect is from the nearest of that site and its H. r²SCAN and LAK are meta-GGAs, and HSE06 is a screened hybrid. A shift is a core electron's binding energy, as XPS sees it, less its element's mean in the perfect cell. An initial-state shift has no hole, and is that of the depth of r²SCAN's 1s level, for the metals too. A shift with the hole comes from the cost in total energy of taking an electron from one atom's O 1s, In 3d, Ga 2p or Zn 2p shell and out of the cell, while the valence electrons relax, without spin, and the atoms and the other core electrons are held. That cost less the 1s level's depth is set against its mean over eight O, or two atoms of that metal, drawn at random from the perfect cell, and the difference is added to the initial-state shift. A defect's cell is aligned with the perfect one on the levels of the half of the atoms that lie furthest from the defect. The atoms described are any hydroxyl's O, the nearest metal to any H on metal and, where electrons are trapped, the nearby metal or pair of metals whose spheres gain most s electrons in r²SCAN. Beside an H, those must also match the metals that hold the electrons in our DFT code. If that leaves no O or no metal, the most changed one is added, which is that within 4 Å whose 1s level the defect moves most, up or down. In, Ga and Zn count as bonded to O within 2.65, 2.35 and 2.5 Å, and to H within 2.45, 2.2 and 2.25, and H to O within 1.3.", "film's_making": "The film is modelled by 8 cubic, periodic and stoichiometric cells of 180 atoms, with no surface and no hydrogen of their own. A learned potential cooled each from a melt, at 10 K/ps from 1,900 to 700 K, at no pressure. r²SCAN relaxed the cells to zero pressure, though a cube keeps a shear stress of about 1 GPa, and aged them: it put a vacancy (neutral, and +2) or a proton at each O, or a hydride beside each metal atom, relaxed, undid that and relaxed again, and kept any form that was over 0.04 eV lower with no O–O or metal–metal bond. A wider search can still find lower ones. A sputtered or ALD film isn't made so, and its structure may differ.", "known_errors": "An initial-state shift can have the wrong sign beside a defect: in our first 450 or so defects, r²SCAN's hole added 0.4 to 1.0 eV at a hydroxyl, and took 0.3 to 1.0 eV from a metal with trapped electrons, 0.2 ± 0.1 from a hydride's metal and 0.1 ± 0.2 from an O beside a vacancy. Beside a charged defect that was alone, with no free carriers, the shifts would be roughly 0.2 eV higher for each positive charge and lower for each negative one, which can be 100% of them, and that isn't added. The few drawn atoms leave the zero of the shifts with a hole unsure by about 0.04 eV, or 8% of a shift of 0.5 eV. In five defects' cells, a cutoff of 600 eV or four k-points moved r²SCAN's shifts by at most 0.01 eV, or 2% of their mean size. Between gases, such shifts were within about 5% of those of PySCF with all electrons, though each metal had only two or three gases. No larger cell was tried, and no second code has repeated a film.", "lab_check": "Against hydroxyls' measured O 1s shifts in eight crystalline hydroxides and oxyhydroxides, r²SCAN's were 14% (0.16 eV) off on average, mostly too small, which passes our bar of 25%. LAK's and HSE06's were 12% off. In amorphous InGaZnO₄, ZnGa₂O₄ and ZnAl₂O₄, seven separations of O 1s from a metal's line, less the same in that metal's own oxide, were 92% (0.23 eV) off in r²SCAN, which misses that bar, though the sources themselves scatter by 0.1 to 0.3 eV. The shifts of metal–metal bonds in GaSe and InSe had the right sign and were 33% too small, but are too few for a test. No shift at a vacancy or a hydride was checked.", "series": "XPS shifts: pairs of H in oxygen vacancies in amorphous Ga₂O₃", "cell": {"name": "cell 2, site 148", "atoms_with_no_defect": "Ga72 O108", "side_Å": 12.88, "film's_density_g/cm³": 5.26}, "charge": "0", "hydrogen_is": "two H on metals", "metals_about_the_vacant_site_in_the_perfect_film": "Ga3", "atoms_within_4_Å_of_the_defect_or_described_below,_by_their_numbers_in_this_cell,_xyz_in_Å": "the vacant site: -0.36 -0.39 -0.71; H 179: 0.00 0.00 0.00; H 180: -1.12 -1.25 -1.46; Ga 39: -0.78 -1.63 0.16; Ga 19: -0.35 1.43 -0.62; Ga 14: -0.35 -1.98 -3.00; O 148: 0.80 -1.98 1.05; O 144: -2.08 -2.66 -3.14; O 113: -1.41 -3.40 -0.29; O 157: 1.18 -2.15 -1.92; O 150: 1.34 1.46 -1.65; O 95: 1.75 0.58 1.82; O 105: -2.30 1.36 -0.13; Ga 20: 1.87 -0.26 -2.18; Ga 2: -2.76 -3.37 -1.57; O 124: 0.14 2.61 0.71; O 93: 0.43 -0.24 -3.54; O 131: -2.31 -1.22 1.19; O 143: -1.20 1.84 -2.36; Ga 24: 2.61 -0.94 0.89; Ga 0: 0.31 1.62 2.40; O 73: -1.50 1.13 2.36; O 109: 3.13 -0.58 -0.87; Ga 35: -3.05 1.53 -1.74; Ga 58: -3.07 0.56 1.37; O 86: -4.15 0.15 -2.16; O 97: -4.28 -2.56 -0.79; O 79: 0.28 -2.63 -4.66; Ga 23: -0.34 1.57 -4.14", "atoms": [{"line": "O 1s of atom 97", "is": "the most changed O within 4 Å", "neighbours_(and_how_many_O_each_metal_has)": "Ga at 1.87 Å (4 O), Ga at 1.89 Å (5 O), Ga at 1.89 Å (4 O)", "from_the_defect_Å": 3.48, "in_the_perfect_film": "Ga at 1.85 Å (4 O), Ga at 1.87 Å (4 O), Ga at 1.92 Å (5 O)", "moved_from_there_Å": 0.08, "initial-state_shift_in_r²SCAN_eV": 0.91, "of_which_the_change_from_the_perfect_film_eV": 0.48, "shift_with_the_hole_eV": {"r²SCAN": 0.95, "LAK": 0.97, "HSE06": 0.97}}, {"line": "Ga 2p of atom 19", "is": "the nearest metal to an H on metal", "neighbours": "O at 1.84, 1.98, 1.98 and 2.01 Å; H at 1.60 Å; nearest metal Ga at 2.92 Å", "from_the_defect_Å": 1.6, "in_the_perfect_film": "O at 1.83, 1.86, 1.94, 1.99 and 2.02 Å; nearest metal Ga at 2.80 Å", "moved_from_there_Å": 0.24, "initial-state_shift_in_r²SCAN_eV": 0.29, "of_which_the_change_from_the_perfect_film_eV": 0.21, "shift_with_the_hole_eV": {"r²SCAN": 0.04, "LAK": 0.04, "HSE06": 0.04}}, {"line": "Ga 2p of atom 39", "is": "the nearest metal to an H on metal", "neighbours": "O at 1.85, 1.89 and 1.93 Å; H at 1.69 and 1.81 Å; nearest metal Ga at 3.15 Å", "from_the_defect_Å": 1.57, "in_the_perfect_film": "O at 1.83, 1.86, 1.88, 2.03 and 2.15 Å; nearest metal Ga at 3.02 Å", "moved_from_there_Å": 0.65, "initial-state_shift_in_r²SCAN_eV": 0.34, "of_which_the_change_from_the_perfect_film_eV": 0.43, "shift_with_the_hole_eV": {"r²SCAN": 0.03, "LAK": 0.02, "HSE06": 0.07}}], "other_atoms_within_4_Å": {"columns": "the atom (and its neighbours), its distance from the defect in Å, its initial-state shift in r²SCAN, and the change in that from the perfect film, in eV", "rows": ["Ga 14 (4 O and 1 H, was 4 O) 1.87 0.59 0.07", "O 148 (Ga3) 2.38 -0.15 0.01", "O 144 (Ga3) 2.40 0.67 -0.19", "O 113 (Ga3) 2.47 0.44 0.34", "O 157 (Ga3) 2.51 0.43 0.09", "O 150 (Ga3) 2.58 0.09 0.38", "O 95 (Ga3) 2.59 -0.19 -0.21", "O 105 (Ga3) 2.67 -0.11 -0.33", "Ga 20 (5 O) 2.68 0.83 0.64", "Ga 2 (4 O) 2.68 0.51 0.17", "O 124 (Ga3) 2.71 -0.04 -0.17", "O 93 (Ga4) 2.79 0.69 0.08", "O 131 (Ga3) 2.85 0.00 0.17", "O 143 (Ga4) 2.89 0.92 0.11", "Ga 24 (5 O) 2.91 -0.21 -0.04", "Ga 0 (5 O) 2.91 -0.05 0.07", "O 73 (Ga3) 3.01 -0.62 0.02", "O 109 (Ga3) 3.30 -0.29 -0.44", "Ga 35 (4 O) 3.39 0.37 0.01", "Ga 58 (5 O, was 4 O) 3.41 -0.30 -0.14", "O 86 (Ga3) 3.41 0.82 0.45", "O 79 (Ga3) 3.75 0.04 -0.16", "Ga 23 (5 O) 3.94 0.77 -0.15"]}, "initial-state_shifts_in_r²SCAN_of_the_cell's_107_O": {"mean_change_from_the_perfect_film_of_the_16_within_4_Å_eV": 0.04, "greatest_eV": {"here": 0.92, "at_the_same_sites_in_the_perfect_film": 0.86}, "number_over_+0.8_eV": {"here": 3, "at_the_same_sites_in_the_perfect_film": 2}}, "mean_seconds_for_one_hole_on_16_vCPUs,_with_the_last_two_starting_from_r²SCAN's_orbitals": {"the start in PBEsol": 200, "r²SCAN": 290, "LAK": 320, "HSE06": 2247}, "run_times": ["r²SCAN ground state, with core levels and field gradients, in VASP, 2 runs (180 to 181 atoms): 594 to 827 s each on 16 vCPUs (AMD EPYC).", "single points with a core hole in r²SCAN, then LAK, then HSE06, in VASP, 3 runs (181 atoms): 2,569 to 3,947 s each on 16 vCPUs (AMD EPYC, Intel Xeon).", "LAK ground state, with core levels and field gradients, in VASP (181 atoms): 715 s on 16 vCPUs (Intel Xeon).", "HSE06 ground state, with core levels and field gradients, in VASP (181 atoms): 3,119 s on 16 vCPUs (AMD EPYC)."]}